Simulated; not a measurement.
{"formula": "Lu", "space_group": "P6_3/mmc", "property": "relaxed structure and ground state", "method": {"name": "vdW-DF-cx", "program": "VASP 6.6.1", "in_general": "The crystal is relaxed with density functional theory in VASP, a plane-wave PAW code, using vdW-DF-cx, a nonlocal van der Waals functional, with spin. DFT starts from a learned potential's guess (PET-MAD or PET-OMat) where that lies near the starting structure, and from the starting structure too where the guess goes far. A few collinear magnetic orders are tried wherever a moment survives, and the relaxation keeps the starting symmetry unless such an order lowers it. All this is at 0 K, for perfectly ordered crystals, without zero-point energy, spin–orbit coupling or a Hubbard U. VASP gives the energies, forces and stresses, and our own optimiser moves the atoms and the cell, with the stress corrected for the finite cutoff."}, "structure": {"cell": {"a": 3.448, "c": 5.352}, "sites": [["Lu", "2c", "1/3", "2/3", 0.25]], "relaxed_in": "vdW-DF-cx", "starting_structure": "a measured one from the Crystallography Open Database", "before_relaxation": {"space_group": "P6_3/mmc", "cell": {"a": 3.51, "c": 5.567}, "sites": [["Lu", "2c", "1/3", "2/3", 0.25]]}}, "values": {"volume_Å3_per_atom": 27.55, "density_g_per_cm3": 10.55, "formation_energy_eV_per_atom": 0.0, "band_gap_eV": 0.0, "magnetic_order": "none"}, "measured": ["Measured at an unlisted temperature: a = 3.510 Å and c = 5.567 Å (Harris and Raynor, Journal of the Less-Common Metals 17, 336, 1969; COD 1538083). The relaxed volume is 7.2% smaller."], "notes_on_the_results": {"notes": ["Relaxed Lu: space group P6_3/mmc, 2 atoms in the primitive cell, 27.55 Å³ per atom, 10.55 g/cm³", "Neighbours: Lu has 12 Lu (6 at 3.34 and 6 at 3.45 Å) [anticuboctahedron].", "Formation energy: 0.000 eV per atom, from hcp Lu (space group P6_3/mmc).", "Magnetism: no moments. No lower state came from starting with parallel or opposed spins.", "Band gap (vdW-DF-cx): none, so it is a metal. The density of states at the Fermi level, averaged over about 0.1 eV, is 1.57 per eV per atom."]}, "run_times": {"this_calculation": ["VASP, vdW-DF-cx single point, 7 runs (light settings): from 18 s (2 atoms, 1,008 k-points) to 89 s (4 atoms, 504 k-points, spin-polarised) on 16 vCPUs, summing to 5.2 min.", "The learned potential PET-OMat, finite-difference Hessian to precondition DFT's relaxation, 2 runs (2 atoms): 9 to 12 s each on 4 vCPUs (Intel Xeon).", "VASP, vdW-DF-cx relaxation, 2 runs (2 atoms): 1.7 min (1,152 k-points, 4 steps) and 1.8 min (2,560 k-points, 3 steps) on 16 vCPUs.", "VASP, vdW-DF-cx single point with band energies (2 atoms, 1,152 k-points, bands at 174 k-points): 39 s on 16 vCPUs (Intel Xeon).", "Together these used 2.5 vCPU-hours."]}}